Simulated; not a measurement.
{"formula": "BiSbSe3", "space_group": "Pnma", "property": "refractive index and optical absorption", "method": {"name": "r²SCAN with spin–orbit coupling, by independent particles, with the shift that would give HSE06's gap without the coupling, and without excitons, local fields or phonons", "program": "dft", "known_error": "In our tests it missed 15 measured gaps of compounds of Tl, Pb or Bi by 0.4 eV on average, mostly too low, and eight refractive indices were 4% too high."}, "notes": ["Each transition is smeared by 0.1 eV, which limits how well an onset is placed.", "Local fields would lower the index and the absorption most for light polarised perpendicular to its layers. In our tests on four layered semiconductors, that index less the one within the layers was 0.2 to 0.6 too high, so a large birefringence may be half the real one, and a small one many times too small or of the wrong sign.", "The remaining notes are on the crystal's structure and ground state.", "The ground state's band edges weren't searched for again with spin–orbit coupling, so its gap with that may be too wide. The ground state's two gaps alone don't show whether spin–orbit coupling has inverted the bands.", "Without spin–orbit coupling, the gap in r²SCAN+rVV10 of a compound of Pb, Bi or Po can be far wider than the real one, as it is in PbTe and Bi₂Te₃.", "With spin–orbit coupling a gap in r²SCAN+rVV10 is usually too narrow, unless the bands are inverted, so it needn't be nearer the real one than the gap without."], "structure": {"cell": {"a": 11.902, "b": 4.065, "c": 11.578}, "sites": [["Bi", "4c", 0.0098, 0.25, 0.1671], ["Sb", "4c", 0.3517, 0.25, 0.9546], ["Se", "4c", 0.0543, 0.25, 0.6293], ["Se", "4c", 0.2105, 0.25, 0.3049], ["Se", "4c", 0.3728, 0.25, 0.5556]], "relaxed_in": "r²SCAN+rVV10", "starting_structure": "a calculated one from the Materials Project"}, "values": {"refractive_index_at_long_wavelengths": 4.1, "electronic_permittivity": 16.8, "refractive_index_at_589_nm": 4.79, "refractive_index_at_589_nm_by_polarisation": {"along a": 4.45, "along b": 4.88, "along c": 5.08}, "birefringence_at_long_wavelengths": 0.685, "birefringence_at_589_nm": 0.626, "abbe_number": null, "onset_of_direct_absorption_at_1_per_μm_eV": 1.05, "onset_above_band_gap_eV": 0.05, "onset_of_direct_absorption_at_10_per_μm_eV": 1.49, "direct_absorption_at_589_nm_per_μm": 38, "efficiency_of_an_ideal_solar_cell_0.5_μm_thick_by_direct_absorption_percent": 29.4}, "ground_state": {"method": "r²SCAN+rVV10", "program": "dft", "energy_above_hull_meV_per_atom": 5, "magnetic_order": "none"}, "notes_on_the_results": {"notes": ["Every transition is moved up by 0.23 eV, which without the coupling would make the least direct gap 1.40 eV, as in HSE06. The coupling narrows r²SCAN's least direct gap by 0.35 eV, to 0.82 eV, which the shift makes 1.05 eV. It narrows r²SCAN's band gap by 0.33 eV, and the same change turns the 1.34 eV in HSE06 into 1.00 eV.", "Some polarisation reaches 1 per μm at 1.05 eV, and at 1.22 eV all of them do, a spread of 0.16 eV. By axis, it is first reached at 1.22 eV along a, 1.16 eV along b and 1.05 eV along c.", "Up to 8 eV, the mean ε₂, smoothed, has a peak of 23 at 2.8 eV.", "Light of 589 nm lies above the direct gap, so the index there is the real part of a complex one, which we haven't tested and which can change fast with the wavelength. The mean index doesn't rise from 656 nm to 486, where it is 5.06 and 4.56, so it has no Abbe number.", "Sunlight (AM1.5G) offers 48.1 mA/cm² above the band gap of 1.00 eV, of which a film 500 nm thick on a mirror, with no reflection at its front, absorbs 45.0 by direct transitions. With only the radiative loss of a perfect absorber with that gap, a film's efficiency would be 29.4%.", "Without the coupling, by the same functional and shift, absorption would reach 1 per μm at 1.43 eV, which is 0.09 eV above its band gap of 1.34 eV; the spread between polarisations would be 0.31 eV; at 589 nm the absorption would be 21 per μm and the index 5.17; a film's efficiency would be 29.8%."]}, "run_times": {"this_property": ["r²SCAN single point (20 atoms, 20 k-points): 20 s on 4 vCPUs (Intel Xeon 6975P-C).", "r²SCAN single point (20 atoms, 84 k-points): 15 s on 16 vCPUs (AMD EPYC).", "r²SCAN single point with band energies, 3 runs (20 atoms, 20 k-points): from 13 s (bands at 22 k-points) to 21 s (bands at 54 k-points) on 16 vCPUs (AMD EPYC), summing to 50 s.", "r²SCAN single point with band energies, 2 runs (20 atoms, 20 k-points): 18 s (bands at 10 k-points) and 26 s (bands at 4 k-points) on 4 vCPUs (AMD EPYC).", "HSE06 single point with band energies (20 atoms, 32 k-points, bands at 3 k-points): 76 s on 32 vCPUs (AMD EPYC).", "r²SCAN+SOC single point with band energies (20 atoms, 20 k-points, with a search for the band edges over many further k-points): 42 s on 16 vCPUs (AMD EPYC).", "r²SCAN+SOC single point with independent-particle optics (20 atoms, 81 k-points, 648-point k-mesh for the optics, 200 empty bands): 2.6 h on 32 vCPUs (AMD EPYC).", "r²SCAN single point with independent-particle optics (20 atoms, 81 k-points, 648-point k-mesh for the optics, 100 empty bands): 7.3 min on 16 vCPUs (AMD EPYC).", "r²SCAN single point with independent-particle optics (20 atoms, 32 k-points, 100 empty bands): 22 min on 4 vCPUs (AMD EPYC).", "Together these used 89 vCPU-hours."]}}